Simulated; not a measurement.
{"formula": "Cs2Ni2PtSe4", "space_group": "Fmmm", "property": "refractive index and optical absorption", "method": {"name": "r²SCAN+rVV10 by independent particles, moved to HSE06's gap, without excitons, local fields, phonons or spin–orbit coupling", "program": "dft", "known_error": "In our tests on 54 crystals with direct gaps over 1.2 eV, it missed the refractive index measured below the gap by 3% on average, while Abbe numbers were about a quarter too high, and absorption near the edge was often only half the measured."}, "notes": ["If p, d or f levels of Pt form a band edge, spin–orbit coupling mixes them, which can brighten a weak or forbidden transition, though not one that parity forbids, and can shrink the spread between polarisations.", "The onsets share the error of HSE06's gap. In our tests on eight compounds of Cr, Fe, Co or Ni without moments, HSE06's gap was always wider than the measured one, by 0.5 to 2.3 eV, about as much as it lay above plain r²SCAN's.", "Coordinates of k are in the reciprocal axes of the conventional cell."], "caution": "Some of these results are doubtful; see the notes after them.", "values": {"refractive_index_at_long_wavelengths": 2.62, "electronic_permittivity": 6.85, "refractive_index_at_589_nm": 3.28, "refractive_index_at_589_nm_by_polarisation": {"along a": 3.06, "along b": 3.1, "along c": 3.66}, "birefringence_at_long_wavelengths": 0.166, "birefringence_at_589_nm": 0.602, "abbe_number": null, "onset_of_direct_absorption_at_1_per_μm_eV": 2.09, "onset_above_band_gap_eV": 0.15, "onset_of_direct_absorption_at_10_per_μm_eV": 2.18, "direct_absorption_at_589_nm_per_μm": 1.8, "efficiency_of_an_ideal_solar_cell_0.5_μm_thick_by_direct_absorption_percent": 19.0}, "structure": {"cell": {"a": 6.149, "b": 11.07, "c": 14.02}, "sites": [["Cs", "8i", 0, 0, 0.3436], ["Ni", "8e", 0.25, 0.25, 0], ["Pt", "4a", 0, 0, 0], ["Se", "16m", 0, 0.174, 0.1098]], "relaxed_in": "r²SCAN+rVV10", "starting_structure": "a calculated one from the Open Quantum Materials Database"}, "ground_state": {"method": "r²SCAN+rVV10", "program": "dft", "energy_above_hull_meV_per_atom": 1, "magnetic_order": "none"}, "notes_on_the_results": {"notes": ["Every transition is moved up by 0.88 eV, which makes the least direct gap 2.08 eV, as in HSE06. The band gap in HSE06 is 1.94 eV, and without phonons nothing is absorbed between the two.", "The transition across r²SCAN+rVV10's least direct gap, at a point near k = (0.6, 0, 0), is weak: its Kane energy 2|p|²/m is 0.07 eV, as a mean over polarisations (0.00 along a, 0.00 along b and 0.20 along c). The first transition at that point whose mean Kane energy is 1 eV or more lies 1.35 eV higher.", "Some polarisation reaches 1 per μm at 2.08 eV, and at 2.70 eV all of them do, a spread of 0.62 eV. By axis, it is first reached at 2.70 eV along a, 2.33 eV along b and 2.08 eV along c.", "Up to 9 eV, the mean ε₂, smoothed by 0.1 eV, has peaks of 2.1 at 2.3 eV, 8.3 at 2.9 eV, 7.4 at 3.8 eV and 6.0 at 5.5 eV.", "Light of 589 nm lies above the direct gap, so the index there is the real part of a complex one, which we haven't tested and which can change fast with the wavelength. The mean index rises by 0.1719 from 656 to 486 nm, for an Abbe number of 13.4, which doesn't count, since the crystal absorbs at or near those wavelengths.", "Sunlight (AM1.5G) offers 16.0 mA/cm² above the band gap of 1.94 eV, of which a film 500 nm thick on a mirror, with no reflection at its front, absorbs 12.6 by direct transitions. With only the radiative loss of a perfect absorber with that gap, a film's efficiency would be 19.0%.", "Spin–orbit coupling, which is left out, narrows the least direct gap by 0.08 eV, and may move the onsets by as much.", "The remaining notes are on the crystal's structure and ground state.", "At its size, the gap in r²SCAN+rVV10 is typically 20 to 40% too narrow, by our tests, and can be under half the real one."]}, "run_times": {"this_property": ["HSE06 single point with band energies (9 atoms, 75 k-points, bands at 9 k-points): 21 s on 16 vCPUs (AMD EPYC).", "r²SCAN+rVV10 single point with independent-particle optics (9 atoms, 96 k-points, 48-point k-mesh for the optics, 127 bands, k·p interpolation between the k-points): 1.7 min on 4 vCPUs (Intel Xeon).", "r²SCAN+rVV10 single point with independent-particle optics (9 atoms, 96 k-points, 1 k-point for the optics, 30 empty bands): 58 s on 4 vCPUs (Intel Xeon).", "Together these used 16 vCPU-minutes."]}}